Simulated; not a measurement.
{"formula": "FeSi4As4", "space_group": "P1", "property": "point defect", "of": {"defect": "O on As's site", "site": ["As", "1a", 0.7621, 0.6573, 0.5694]}, "method": {"name": "r²SCAN supercell at one k-point, searched from several starting structures in PBEsol, corrected for its size, and set against HSE06's band edges", "program": "VASP 6.6.1, with our DFT code for the band edges and the permittivity, and pydefect 0.10.1 for the correction"}, "notes": ["The remaining notes are on the crystal's structure and ground state.", "r²SCAN puts the magnetic metals Cr, Fe and Co too low in energy beside many of their compounds, so one that has been made can seem unstable, most of all where that element is among its competing phases.", "The gap in r²SCAN is typically 20 to 30% too narrow, by our tests."], "caution": "Some of these results are doubtful; see the notes after them.", "values": {"host_band_gap_eV": 1.75, "stable_charges": [1, 0, -1], "transition_levels": [{"charges": "+1/0", "above_valence_band_eV": 1.3, "below_conduction_band_eV": 0.45}, {"charges": "0/-1", "above_valence_band_eV": 1.34, "below_conduction_band_eV": 0.4}], "formation_energy_with_fermi_level_at_valence_band_top_eV": {"+1": 1.54, "0": 2.84, "-1": 4.19, "-2": 6.11, "-3": 7.97}, "formation_energy_with_fermi_level_in_mid_gap_eV": 2.42, "growth_for_these_energies": {"favours_the_defect": "most", "chemical_potentials_from_elements_at_0_K_eV": {"O": -4.45, "As": -0.09}, "in_equilibrium_with": ["the phases into which the crystal would decompose, in its place", "solid SiAs₂ from the Materials Project", "solid SiO₂ from the Materials Project"]}, "unpaired_electrons": {"+1": 0, "0": 1, "-1": 0}, "capture_of_a_carrier": {"charge_before": 0, "captures": "hole", "zero_phonon_line_eV": 1.3, "relaxation_energy_eV": 0.16, "mean_phonon_energy_meV": 37, "huang_rhys_factor": 4.3, "classical_barrier_to_nonradiative_capture_eV": 2.03, "emission_peak_if_radiative_eV": 1.14, "emission_width_at_300_K_eV": 0.23}}, "structure": {"cell": {"a": 5.073, "b": 5.781, "c": 6.3, "alpha": 85.16, "beta": 68.42, "gamma": 70.17}, "sites": [["Fe", "1a", 0, 0, 0], ["Si", "1a", 0.2402, 0.3536, 0.4351], ["Si", "1a", 0.3345, 0.6206, 0.8926], ["Si", "1a", 0.6936, 0.7943, 0.2132], ["Si", "1a", 0.8551, 0.98, 0.7082], ["As", "1a", 0.1617, 0.0223, 0.3142], ["As", "1a", 0.3335, 0.2321, 0.7744], ["As", "1a", 0.6372, 0.4163, 0.1194], ["As", "1a", 0.7621, 0.6573, 0.5694]], "relaxed_in": "r²SCAN", "starting_structure": "a calculated one from the Alexandria database"}, "ground_state": {"method": "r²SCAN", "program": "our DFT code", "energy_above_hull_meV_per_atom": 82, "magnetic_order": "none"}, "notes_on_the_results": {"notes": ["Charges from +1 to −3 were calculated, in a supercell of 54 atoms whose images lie 9.8 Å apart. There, at one mean-value k-point, away from Γ, VASP relaxed 21 defect structures with PBEsol, and then, with r²SCAN, the best at each charge that the defect held. A relaxation stops, often at its first step in the second functional, once it is predicted to gain under 4 meV more in the first or 8 meV in the second, and that gain is counted. One that runs out of steps may have up to 50 meV left. The size correction (after Kumagai and Oba) uses a static permittivity of 18 to 21 by axis. Of three sites it is on the one that is lowest at a charge of +1, by 0.21 and 0.22 eV in PBEsol. Its other charges were started only there, and on another site its levels may differ. Of the four sites that As has, only three were calculated.", "Aligned by the mean electrostatic potential, HSE06's valence-band top lies 0.50 eV below r²SCAN's, and its conduction-band bottom 0.06 eV above r²SCAN's, whose gap is 1.18 eV with the supercell's settings. Unless it is said below, a deep level stays put while those edges move, so its depth changes by that edge's shift.", "At a charge of +1, it has 2 Si at 1.68 to 1.73 Å, where As had 4 Si at 2.35 to 2.43 Å (of which 2 Si are now 3.17 to 3.21 Å away), and lies 0.8 Å off the site. At a charge of 0, with one unpaired electron and 60% of the atoms' spin on one Fe, it has 2 Si at 1.67 to 1.73 Å, where As had 4 Si at 2.35 to 2.43 Å (of which 2 Si are now 3.12 to 3.19 Å away), and lies 0.9 Å off the site. At a charge of −1, it has 2 Si at 1.72 Å, where As had 4 Si at 2.35 to 2.43 Å (of which 2 Si are now 2.59 to 3.10 Å away), and lies 0.9 Å off the site.", "At a charge of −3 it or the atoms near it can rearrange, but the best such structure that was found misses being stable by 0.29 eV where it comes nearest: it has 2 Si at 1.69 Å, where As had 4 Si at 2.35 to 2.43 Å (of which 2 Si are now 2.94 Å away), and lies 1.1 Å off the site, and one Si atom has moved 1.0 Å towards the defect's site.", "These energies put the crystal 82 meV per atom above its competing phases of other formulas, so it is taken as level with them, which narrows the chemical potentials' range or fixes them.", "At a charge of 0 the defect can capture a hole from the valence-band top, which frees 1.30 eV. The atoms then move, by 1.3 amu^½ Å in mass-weighted distance, and give 0.16 eV to phonons, so the emission peaks at 1.14 eV. Of that relaxation, 0.02 eV is the correction for the cell's size, mostly for the ions' polarisation beyond it. The motion and its forces are only those within the cell. By the forces that set off that motion, the phonons' mean energy is 37 meV, and so the Huang–Rhys factor is 4.3. That makes the band 0.18 eV wide at half its height in the cold, and 0.23 eV at 300 K. The two states' parabolas cross 2.0 eV up, which is the classical barrier to capture without light. Any error in HSE06's gap passes into these energies. Stiff modes rule the phonons' mean energy, so the Huang–Rhys factor is a lower bound. In our tests in GaN, this method's emission peaks were 0.15 to 0.9 eV too low.", "O₂ is taken as no richer than at 1000 K and 1 bar, and all else is at 0 K. No growth is in equilibrium with so unstable a crystal. Its own atoms' chemical potentials are on average 0.08 eV higher than those that are used, and one element's may be many times that, which would shift the formation energies, but not the levels.", "At a charge of −2, where it isn't stable, the last carriers may be the band's own, which only so small a cell holds near the defect. The charge 0 is stable by only 0.02 eV, which is within this method's error, so it may not be stable at all. Only the nearest neighbours are listed, so longer bonds may be left out. HSE06 may make the gap of a non-magnetic compound of Fe far too wide, as it does pyrite's by over 1 eV, so levels may lie nearer one edge or both than is given. The edges' error also passes into the formation energies of charged states, and of those with a shallow or localised carrier."], "on_the_method": {"known_error": "Twenty donors' levels were 0.15 eV from measured ones on average, but the seven deeper than 0.1 eV were 0.4 off and the worst 1.4; formation energies were 0.5 eV off for Schottky and Frenkel pairs, nearly all in halides, and a like calculation of neutral oxygen vacancies was 0.8 eV off."}}, "run_times": {"this_property": ["Our DFT code, r²SCAN single point (9 atoms, 75 k-points): 14 s on 4 vCPUs (AMD EPYC).", "Our DFT code, HSE06 single point with band energies (9 atoms, 120 k-points, bands at 8 k-points): 4.3 min on 16 vCPUs (AMD EPYC).", "Our DFT code, r²SCAN single point with band energies (9 atoms, 150 k-points, bands at 4 k-points): 14 s on 4 vCPUs (AMD EPYC).", "Our DFT code, r²SCAN DFPT Γ-point phonons, permittivity and Born charges with their ground state (9 atoms, 150 k-points, further k-points of its own for the field's response): 55 s on 16 vCPUs (AMD EPYC).", "pydefect, finite-size charge corrections, 24 runs: 2 to 3 s each on 4 vCPUs (AMD EPYC), summing to 51 s.", "Its runs, timed or not, include those on the perfect crystal, and any on an element, but not those behind its hull of competing phases."]}}